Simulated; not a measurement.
{"formula": "AgF", "space_group": "P6_3/mmc", "property": "Seebeck coefficient against doping and temperature", "of": {"carriers": "holes"}, "method": {"name": "Boltzmann equation at a constant relaxation time, on r²SCAN's bands with spin–orbit coupling", "program": "The DFT code and BoltzTraP2 26.3.1", "known_error": "In our tests on 18 doped crystals with gaps under 1 eV in r²SCAN, it missed 76 measured coefficients by 24 μV/K in the median, and nine in ten by under 100."}, "notes": ["BoltzTraP2 interpolated the bands from 142 k-points that symmetry leaves distinct, and misses further points near the edges by about 1 meV.", "The undoped values hang on the gap, and the coefficient above all on the assumption that electrons and holes have the same relaxation time.", "Each mass is that of one parabolic band with as many holes and the same conductivity or Seebeck coefficient. Those are of the holes alone, and count the undoped crystal's own among them.", "The values without an axis are for grains of all orientations side by side.", "While one sign of carrier conducts, the coefficient depends on how the relaxation time changes with energy, and not on its length. The second set of values has scattering in proportion to the density of states, which in doped crystals missed measurements by more, nearly always falling short, and sometimes had the wrong sign.", "Doping only moves the Fermi level in the static crystal's bands, which is crude at 10²¹ per cm³. Phonon drag and polarons are left out, and whether the crystal can be so doped or so heated isn't calculated.", "The remaining notes are on the crystal's structure and ground state.", "r²SCAN puts Cu's and Ag's filled d levels too high, so such a compound's gap is typically 1 to 2 eV too narrow, and can close."], "caution": "Some of these results are doubtful; see the notes after them.", "values": {"net_doping_per_cm3": [1e+18, 1e+19, 1e+20, 1e+21], "seebeck_coefficient_microvolt_per_K": {"300 K": [-133, 241, 360, 182], "600 K": [-99, -85, 116, 245], "900 K": [-87, -83, -34, 229]}, "seebeck_coefficient_with_scattering_by_density_of_states_microvolt_per_K": {"300 K": [-256, -326, 17, 128], "600 K": [-143, -150, -204, -104], "900 K": [-114, -117, -138, -208]}, "seebeck_coefficient_by_axis_microvolt_per_K": {"a": {"300 K": [-234, 4, 337, 174], "600 K": [-150, -149, -50, 242], "900 K": [-125, -125, -111, 173]}, "c": {"300 K": [15, 390, 368, 184], "600 K": [-18, 9, 243, 245], "900 K": [-26, -19, 66, 253]}}, "conductivity_over_relaxation_time_1e18_per_ohm_m_s": {"300 K": [0.2, 0.17, 1.0, 9.3], "600 K": [2.3, 2.1, 1.7, 8.1], "900 K": [6.0, 5.9, 4.9, 8.1]}, "conductivity_over_relaxation_time_by_axis_1e18_per_ohm_m_s": {"a": {"300 K": [0.17, 0.096, 0.38, 3.2], "600 K": [2.1, 1.9, 1.1, 3.0], "900 K": [5.5, 5.4, 4.1, 3.6]}, "c": {"300 K": [0.24, 0.31, 2.3, 22], "600 K": [2.7, 2.6, 2.9, 18], "900 K": [7.0, 6.9, 6.5, 17]}}, "undoped_seebeck_coefficient_microvolt_per_K": {"300 K": -158, "600 K": -100, "900 K": -87}, "undoped_seebeck_coefficient_with_scattering_by_density_of_states_microvolt_per_K": {"300 K": -243, "600 K": -142, "900 K": -114}, "undoped_seebeck_coefficient_by_axis_microvolt_per_K": {"a": {"300 K": -238, "600 K": -150, "900 K": -125}, "c": {"300 K": -33, "600 K": -21, "900 K": -27}}, "undoped_conductivity_over_relaxation_time_1e18_per_ohm_m_s": {"300 K": 0.22, "600 K": 2.3, "900 K": 6.0}, "undoped_conductivity_over_relaxation_time_by_axis_1e18_per_ohm_m_s": {"a": {"300 K": 0.2, "600 K": 2.1, "900 K": 5.5}, "c": {"300 K": 0.26, "600 K": 2.7, "900 K": 7.0}}, "undoped_carriers_of_each_sign_per_cm3": {"300 K": 2.8e+18, "600 K": 3.2e+19, "900 K": 8.8e+19}, "fermi_level_below_the_valence_band_top_eV": {"300 K": [-0.13, -0.1, -0.04, 0.03], "600 K": [-0.21, -0.2, -0.14, -0.02], "900 K": [-0.28, -0.28, -0.23, -0.08]}, "conductivity_mass_in_electron_masses": {"300 K": [2.7, 2.7, 2.8, 3.0], "600 K": [3.4, 3.4, 3.4, 3.5], "900 K": [3.9, 3.9, 3.9, 4.0]}, "seebeck_mass_in_electron_masses": {"300 K": [7.9, 7.9, 8.0, 8.2], "600 K": [7.6, 7.6, 7.6, 7.5], "900 K": [7.0, 7.0, 7.0, 6.9]}, "highest_power_factor_over_relaxation_time_1e10_W_per_m_K2_s": {"300 K": 31, "600 K": 49, "900 K": 42}, "doping_at_that_power_factor_per_cm3": {"300 K": 1e+21, "600 K": 1e+21, "900 K": 1e+21}, "seebeck_coefficient_at_that_power_factor_microvolt_per_K": {"300 K": 182, "600 K": 245, "900 K": 229}, "gap_of_these_bands_eV": 0.15}, "structure": {"cell": {"a": 3.155, "c": 6.577}, "sites": [["Ag", "2c", "1/3", "2/3", 0.25], ["F", "2a", 0, 0, 0]], "relaxed_in": "r²SCAN", "starting_structure": "a calculated one from the Materials Cloud three-dimensional crystals database, as copied in the data set Massive Atomic Diversity"}, "ground_state": {"method": "r²SCAN", "program": "dft", "energy_above_hull_meV_per_atom": 0, "magnetic_order": "none"}, "notes_on_the_results": {"notes": ["The undoped crystal's own electrons and holes change the coefficient by 10 μV/K or more up to 10¹⁹ per cm³ at 300 K, up to 10²⁰ at 600 K and up to 10²¹ at 900 K, and the second set's often at heavier doping and lower temperature too. Those values, of which some even have their sign reversed, hang on the gap, and on giving electrons and holes the same relaxation time. r²SCAN usually makes a gap too narrow. HSE06 gives these bands a gap of 1.43 eV.", "The bands have a gap of 0.15 eV, against a gap of 0.24 eV without spin–orbit coupling.", "Within 0.3 eV of their top, the valence bands have maxima at M (3 valleys) and at M (3 valleys, 0.15 eV lower). Valleys with a barrier of under 15 meV between them count as one.", "The highest power factor is sought among the dopings of 10¹⁷ to 10²¹ per cm³ that give the coefficient the carriers' own sign, and leave the Fermi level within 0.5 eV of the gap. At 300, 600 and 900 K it is still rising at one of those limits."]}, "run_times": {"this_property": ["r²SCAN+SOC single point with band energies, 3 runs (4 atoms, 405 k-points): from 9 s (bands at 6 k-points) to 12 s (bands at 76 k-points) on 4 vCPUs (AMD EPYC), summing to 32 s.", "BoltzTraP2, band interpolation and Boltzmann transport (4 atoms, 8 bands, 142 irreducible k-points): 10 s on 4 vCPUs (AMD EPYC).", "BoltzTraP2, band interpolation and search for valleys (4 atoms, 8 bands, 142 irreducible k-points): 4 s on 4 vCPUs (AMD EPYC).", "Together these used 3.1 vCPU-minutes."]}}